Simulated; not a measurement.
{"formula": "NaFeCl14", "space_group": "P1", "property": "refractive index and optical absorption", "method": {"name": "r²SCAN+rVV10 by independent particles, moved to HSE06's gap, without excitons, local fields, phonons or spin–orbit coupling", "program": "dft", "known_error": "We have no test on magnets, and in our tests on 54 other crystals with direct gaps over 1.2 eV, it missed the refractive index measured below the gap by 3% on average."}, "notes": ["In a magnet one shift for all transitions is crude, and those within an ion's own shell, which colour many such crystals, are missing. Local fields would lower the index and the absorption most for light polarised perpendicular to its chains.", "The onsets share the error of HSE06's gap. In our tests on 44 magnetic insulators of 3d metals, HSE06 missed the measured gap, mostly an edge of absorption, by 0.7 eV on average, and was usually too wide.", "The remaining notes are on the crystal's structure and ground state.", "Without a U, the gap in r²SCAN+rVV10 of a compound with moments on an open d shell can be several times too narrow.", "r²SCAN+rVV10 can choose the wrong magnetic order, or give one to a crystal that really has none."], "caution": "Some of these results are doubtful; see the notes after them.", "structure": {"cell": {"a": 5.986, "b": 8.196, "c": 9.058, "alpha": 107.84, "beta": 98.67, "gamma": 96.68}, "sites": [["Na", "1a", 0, 0, 0], ["Fe", "1a", 0.6388, 0.6753, 0.6858], ["Cl", "1a", -0.217, 0.3416, 0.5302], ["Cl", "1a", 0.3271, 0.7813, 0.0871], ["Cl", "1a", 0.3898, 0.195, 0.9743], ["Cl", "1a", -0.0303, 0.8096, 0.6643], ["Cl", "1a", 0.0333, 0.3871, 0.1067], ["Cl", "1a", 0.2011, 0.1692, 0.3337], ["Cl", "1a", 0.6267, 0.9161, 1.227], ["Cl", "1a", 0.6908, 0.1903, 0.6561], ["Cl", "1a", 0.3402, 0.5172, 0.7031], ["Cl", "1a", 0.5393, -0.0546, 0.8165], ["Cl", "1a", 0.8236, 0.6439, 0.9051], ["Cl", "1a", 0.4916, 0.6538, 0.4448], ["Cl", "1a", 0.8384, 0.5106, 0.2554], ["Cl", "1a", 1.1091, 0.0076, 0.4513]], "relaxed_in": "r²SCAN+rVV10", "starting_structure": "a calculated one from the Alexandria database"}, "values": {"refractive_index_at_long_wavelengths": 2.18, "electronic_permittivity": 4.74, "refractive_index_at_589_nm": 2.6, "refractive_index_at_589_nm_by_polarisation": {"at 40° from a": 2.38, "at 35° from c": 2.46, "at 53° from a": 2.93}, "birefringence_at_long_wavelengths": 0.284, "birefringence_at_589_nm": 0.557, "abbe_number": null, "onset_of_direct_absorption_at_1_per_μm_eV": 1.69, "onset_above_band_gap_eV": 0.08, "onset_of_direct_absorption_at_10_per_μm_eV": 2.06, "direct_absorption_at_589_nm_per_μm": 12, "efficiency_of_an_ideal_solar_cell_0.5_μm_thick_by_direct_absorption_percent": 27.7}, "ground_state": {"method": "r²SCAN+rVV10", "program": "dft", "energy_above_hull_meV_per_atom": 104, "magnetic_order": "antiferromagnetic"}, "notes_on_the_results": {"notes": ["Every transition is moved up by 0.61 eV, which makes the least direct gap 1.62 eV, as in HSE06. That is also its band gap, to within 0.02 eV.", "The transition across r²SCAN+rVV10's least direct gap is forbidden or nearly so: its Kane energy 2|p|²/m is under 0.01 eV. No transition at that point up to 3.0 eV higher has a mean Kane energy of 1 eV.", "The polarisations' onsets lie close together: their spread, from where one reaches 1 per μm to where all do, is 0.07 eV.", "Up to 9 eV, the mean ε₂, smoothed by 0.1 eV, has peaks of 4.9 at 2.6 eV, 3.9 at 4.4 eV, 1.6 at 5.8 eV and 0.64 at 7.3 eV.", "Light of 589 nm lies above the direct gap, so the index there is the real part of a complex one, which we haven't tested and which can change fast with the wavelength. The mean index rises by 0.1063 from 656 to 486 nm, for an Abbe number of 15.0, which doesn't count, since the crystal absorbs at or near those wavelengths.", "Sunlight (AM1.5G) offers 25.2 mA/cm² above the band gap of 1.61 eV, of which a film 500 nm thick on a mirror, with no reflection at its front, absorbs 23.0. With only the radiative loss of a perfect absorber with that gap, a film's efficiency would be 27.7%.", "The remaining notes are on the crystal's structure and ground state.", "The crystal's relaxation moved far from the starting structure."]}, "run_times": {"this_property": ["HSE06 single point with band energies (32 atoms, 12 k-points, bands at 7 k-points, spin-polarised): 2.4 min on 32 vCPUs (Intel Xeon).", "r²SCAN+rVV10 single point with independent-particle optics (32 atoms, 48 k-points, 282 bands, k·p interpolation between the k-points, spin-polarised): 6.3 min on 16 vCPUs (Intel Xeon).", "r²SCAN+rVV10 single point with independent-particle optics (32 atoms, 48 k-points, 1 k-point for the optics, 58 empty bands, spin-polarised): 3.2 min on 16 vCPUs (Intel Xeon).", "Together these used 3.8 vCPU-hours."]}}